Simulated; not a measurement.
{"formula": "TaCoAu2", "space_group": "P4mm", "property": "magnetic moments under pressure", "method": {"name": "r²SCAN, from cells of slightly less and more volume with the shape and atoms relaxed, at 0 K", "program": "dft", "known_error": "In our tests of r²SCAN on three strongly magnetic metals, the net moment's fall with pressure was within 12% of the measured one in two of them, but three times too small in YFe₂, and in 29 crystals whose d ln m/d ln V was 1 or more, another meta-GGA found no magnetic order in half, and typically differed by a factor of two in the rest."}, "notes": ["The values leave out spin–orbit coupling.", "The remaining notes are on the crystal's structure and ground state.", "r²SCAN puts the magnetic metals Cr, Fe and Co too low in energy beside many of their compounds, so one that has been made can seem unstable, most of all where that element is among its competing phases.", "r²SCAN can give a metal moments that are too large, or that the real one lacks, and can choose the wrong order."], "caution": "Some of these results are doubtful; see the notes after them.", "structure": {"cell": {"a": 3.215, "c": 6.188}, "sites": [["Ta", "1a", 0, 0, 0], ["Co", "1b", 0.5, 0.5, 0.2128], ["Au", "1a", 0, 0, 0.4545], ["Au", "1b", 0.5, 0.5, 0.7328]], "relaxed_in": "r²SCAN", "starting_structure": "a calculated one from the Alexandria database"}, "values": {"log_moment_slope_with_log_volume": 0.58, "hydrostatic_bulk_modulus_GPa": 181}, "ground_state": {"method": "r²SCAN", "program": "dft", "energy_above_hull_meV_per_atom": 89, "magnetic_order": "antiferromagnetic"}, "notes_on_the_results": {"notes": ["With 2% less and more volume (steps of 0.02 in ln V), and the shape and atoms relaxed, in the same magnetic order, the pressure changes by +3.81 and −3.41 GPa, which is a bulk modulus of 181 GPa. Each 1% of volume changes a by 0.23% and c by 0.54%.", "The integral of the spin density's size, which is 0.53 μB per atom, changes by −1.19% when squeezed and by +1.11% when stretched, so d ln m/d ln V is 0.58.", "Its elastic constants didn't settle whether the structure is mechanically stable, and these results are for it with its symmetry kept."]}, "run_times": {"this_property": ["r²SCAN relaxation in a fixed cell, 7 runs (8 atoms, 720 k-points, spin-polarised): from 27 s to 60 s (both of those: 4 steps) on 16 vCPUs, summing to 4.8 min."]}}